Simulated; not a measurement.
{"property": "capture of carriers at a defect's level", "host": "wurtzite GaN", "formula": "GaN", "space_group": "P6_3mc", "defect": "Pb on a site of Ga", "symbol": "Pb_Ga", "level": "(0/-1)", "series": ["Capture at the levels of Pb_Ga in wurtzite GaN", "Capture at the (0/-1) level of Pb_Ga in wurtzite GaN, alone and with a neighbouring defect", "Capture at the (0/-1) level of defects on a site of Ga in wurtzite GaN", "Capture at the (0/-1) level of Pb on a cation's site, in several hosts"], "method": "Every value is calculated by DFT, and not measured, in our plane-wave PAW DFT code. Each is under its method's name: the screened hybrid HSE06; DD-r²SCAN, which is r²SCAN with a share of 1/ε∞ = 0.184 of unscreened exact exchange; the middle-range hybrid HISS; or plain r²SCAN, whose gap is too narrow. The cell has 156 sites, on r²SCAN's lattice, with one mean-value k-point and smooth cutoffs centred on 480 eV (HSE06 and HISS) and 510 eV (DD-r²SCAN and r²SCAN). Each charge's start came from a search of many sites, shapes and spins in r²SCAN and HSE06. HSE06 relaxed those starts. To find two states that a downhill path joins, one charge's structure is then given the other charge and relaxed. Each method relaxed both states at those spins, and followed each along the line through the minima, with closed shells kept unpolarised. Lower electronic states were searched for at both minima's structures, and not at the other points. The points take a looser SCF tolerance than the default, which moved a test's energy by under 0.2 meV. Where the carrier leaves its orbital on the defect, the difference of the two curves is extended as a straight line. Levels have Kumagai and Oba's correction (Phys. Rev. B 89, 195205), and count from that method's own band edges. The ions beyond the cell are added, as a second vibration that a point charge displaces, to the relaxation energies, Huang–Rhys factors, light, barriers and cross-sections. Cross-sections follow Alkauskas, Yan and Van de Walle (Phys. Rev. B 90, 075202), on each method's anharmonic curves. All take HSE06's electron–phonon coupling with the bands within 26 meV of the edge, uncorrected for the cell's charge, and a point charge's Sommerfeld factor at HSE06's harmonic mean mass. That analysis is by our own code. There is no spin–orbit coupling, dispersion term, vibrational entropy or narrowing of the gap by vibrations.", "lab_check": {"result": "This kind missed most of the marks that were set before it was compared with measurements. Only its levels passed. The figures are HSE06's, mostly for Si, Ge and GaN, and no gate oxide or silicon nitride was checked.", "levels": "Passed in HSE06 and DD-r²SCAN, and missed in the other two. 55 of 57 were found, and missed by 0.13 eV on average (10% of the gap), and by up to 0.67. DD-r²SCAN's missed by 0.13, HISS's by 0.18 and r²SCAN's by 0.28. Differences within a host missed by 0.14 eV, which is 90% of their mean size, though those over 0.2 eV had the right sign in 93% of pairs. The only three in oxides (Ga₂O₃ and ZnO) were all about 0.4 eV too shallow (34 to 71% of their depth). HSE06's gaps of GaN and AlN are 8% too narrow, and the other hybrids' 5 to 16% too wide. Oxides' gaps may be further off.", "relaxation_energies": "Missed. 20 were too large by 0.17 eV on average (53% of the measured mean), as an offset and not a factor, and the other hybrids' were larger still. In GaN about 0.07 eV of that comes from how the measured ones are defined. Changes within a host were good to 28%, and those over 0.1 eV had the right sign in 96% of pairs. Ten phonon energies were 37% too low, largely as they leave out the ions beyond the cell.", "light": "Missed. All 16 energies were too low, by 0.45 eV on average (17%; DD-r²SCAN's missed by 12% and HISS's by 11%) and by up to 1.3 in ZnO, though changes over 0.2 eV within a host all had the right sign. Ten widths in GaN were within 11% on average, but their order was unreliable.", "cross_sections": "Missed badly. 30 of 44 got a value. The 16 that release under three times their relaxation energy were off by a median factor of 10, and by up to 10⁵. The other 14 were off by a median factor of about 6,000, and by up to 10¹⁰ or more, nearly all too low, as were all 7 at attractive centres.", "barriers": "Missed. The cross-sections' own had a value for only 11, which missed by 0.02 eV on average, or as much as their size. Of the 16 classical barriers on the curves, 8 were under 0.1 eV, and the rest were 0.12 to 2.3 eV. So a high barrier or a small cross-section here doesn't show that the real capture is slow."}, "known_error": "A random sample, of 69 levels of 25 defects, was repeated in HSE06 in a cell about twice as large, at one k-point. In gaps over 2 eV the levels moved by 0.3% of the gap on average, the relaxation energies by 1.5% of their mean and the barriers by 5% of theirs. In narrower gaps those were 1.3%, 7% and 27%, the last mostly in a few cases. Cross-sections typically moved under twofold, but at worst by over 10⁵ (in Ge). By the later, fuller set of those repeats, about one in nine distances between the minima, and one in seven Huang–Rhys factors, moved by 10% or more. Searching 26 crossings in all coordinates changed their barriers by about 20% of their mean, and lowered 5 by over 0.1 eV. In a small cell, VASP's HSE06 repeated 172 sums of the two relaxation energies to 0.3% of their mean in the wider gaps, and to 0.5% in the narrower. In one more it ended in another electronic state, and was 55% higher. A barrier that rests on an extended curve is rough. Searching 47 defects again, with three times the random moves, found a state that was over 0.1 eV lower at 5 of their 154 stable charges (3%), all in oxides.", "definitions": "Q is the mass-weighted distance along the straight line from the higher charge's minimum (x = 0) to the lower's (x = 1). A charge's relaxation energy is its energy at the other's structure above its own minimum. Its phonon energy is from the cell's curvature along Q about that minimum, and its Huang–Rhys factor counts the phonons in its relaxation. A barrier on the curves is the least classical energy at which the two states meet, with the carrier at its band's edge. Tunnelling or a crossing off the line can make a real activation energy far lower, and a repulsive centre's field adds to it. Marcus's is (released − λ)²/4λ, for the mean relaxation energy λ, where the two are within twofold. A capture is inverted if it releases more than the final charge's relaxation energy. Light's energies are vertical ones, between the level and that band's edge. They're given where they lie in the gap and both charges keep the carrier on the defect, and don't show that it glows. A width is at half height, for a Gaussian. It takes one vibration along the line for all those in the cell, and so is narrower than they would give wherever soft and stiff ones both take part. A cross-section is for direct capture by many phonons alone, into one final structure, and is the coefficient over √(3kT/m), with the density-of-states mass. It leaves out capture through excited or hydrogen-like states, other vibrations, Auger capture and light, so a real one can be far larger. The carrier is taken to be in its band, though many oxides trap holes by themselves. A host's atom between the sites, with an empty site beside it, has sometimes just swung aside by about 1 Å, with its bonds whole. A small v is a vacancy.", "notes_with_values_in_HSE06_unless_they_name_another_method": ["Some of these results are doubtful; see the notes after them."], "band_gap_eV": {"HSE06": 3.21, "DD-r²SCAN": 3.69, "HISS": 4.06, "r²SCAN": 2.36}, "level_above_valence_band_eV": {"HSE06": 3.1, "DD-r²SCAN": 3.34, "HISS": 3.53, "r²SCAN": 2.5}, "distance_between_the_minima_u½Å": {"HSE06": 1.73, "DD-r²SCAN": 1.66, "HISS": 1.64, "r²SCAN": 1.4}, "longest_move_of_an_atom_Å": {"HSE06": 0.24, "DD-r²SCAN": 0.23, "HISS": 0.24, "r²SCAN": 0.19}, "part_of_each_relaxation_energy_from_ions_beyond_the_cell_eV": 0.14, "states": [{"charge": 0, "net_spin_μB": 1, "structure_in_HSE06": "One Pb lies on a 4-fold site of Ga, with 4 N at 2.23 to 2.24 Å.", "relaxation_energy_eV": {"HSE06": 0.69, "DD-r²SCAN": 0.69, "HISS": 0.77, "r²SCAN": 0.58}, "phonon_energy_meV": {"HSE06": 41, "DD-r²SCAN": 43, "HISS": 46, "r²SCAN": 44}, "Huang_Rhys_factor": {"HSE06": 15.0, "DD-r²SCAN": 14.0, "HISS": 15.0, "r²SCAN": 11.0}}, {"charge": -1, "net_spin_μB": 0, "structure_in_HSE06": "One Pb lies on a 4-fold site of Ga, with 4 N at 2.32 to 2.43 Å.", "relaxation_energy_eV": {"HSE06": 0.56, "DD-r²SCAN": 0.59, "HISS": 0.7, "r²SCAN": 0.44}, "phonon_energy_meV": {"HSE06": 35, "DD-r²SCAN": 37, "HISS": 41, "r²SCAN": 39}, "Huang_Rhys_factor": {"HSE06": 13.0, "DD-r²SCAN": 13.0, "HISS": 15.0, "r²SCAN": 9.3}}], "electron_capture": {"reaction": "Pb_Ga(0) + e⁻ → Pb_Ga(-1)", "centre": "neutral", "energy_released_eV": {"HSE06": 0.11, "DD-r²SCAN": 0.35, "HISS": 0.52, "r²SCAN": -0.14}, "barrier_on_the_curves_eV": {"DD-r²SCAN": 0.03, "HISS": 0.01}, "Marcus's_barrier_eV": {"HSE06": 0.11, "DD-r²SCAN": 0.03, "HISS": 0.01, "r²SCAN": 0.21}, "absorbed_light_that_frees_the_carrier_eV": {"HSE06": 0.8, "DD-r²SCAN": 1.05, "HISS": 1.29, "r²SCAN": 0.44}, "direct_multiphonon_cross_section_at_300_K_cm²": {"HSE06": 2.9e-15, "DD-r²SCAN": 7e-14, "HISS": 1.1e-13, "r²SCAN": 1.4e-17}, "its_range_among_the_hybrids_in_decades": 1.6, "in_HSE06": {"coupling_eV_per_u½Å": 0.23, "coupling_taken_at": "Pb_Ga(-1)", "Sommerfeld_factor_at_300_K": 1.0, "coefficient_at_300_K_cm³_per_s": 7.4e-08, "cross_section_cm²": {"150 K": 8.5e-16, "450 K": 5.4e-15}, "its_activation_energy_near_300_K_eV": 0.05}}, "hole_capture": {"reaction": "Pb_Ga(-1) + h⁺ → Pb_Ga(0)", "centre": "attractive", "energy_released_eV": {"HSE06": 3.1, "DD-r²SCAN": 3.34, "HISS": 3.53, "r²SCAN": 2.5}, "barrier_rests_on_an_extended_curve_in": "HSE06, DD-r²SCAN and HISS", "barrier_on_the_curves_eV": {"DD-r²SCAN": "over 2.5", "HISS": "over 2.5"}, "Marcus's_barrier_eV": {"HSE06": 2.46, "DD-r²SCAN": "over 2.5", "HISS": "over 2.5", "r²SCAN": 1.94}, "emitted_light_eV": {"HSE06": 2.41, "DD-r²SCAN": 2.64, "HISS": 2.77, "r²SCAN": 1.92}, "its_width_at_0_K_eV": {"HSE06": 0.44, "DD-r²SCAN": 0.44, "HISS": 0.47, "r²SCAN": 0.43}, "doubts_on_the_cross_section": "In HSE06 the capture releases over three times its relaxation energy, where one vibration gives far too little, and other routes usually take over. The coupling along the line is very weak, as it is where symmetry forbids it, so other vibrations, or a band just past the edge, may carry the capture. An attractive centre often captures much faster through its hydrogen-like states.", "direct_multiphonon_cross_section_at_300_K_cm²": {"HSE06": "under 1e-24", "DD-r²SCAN": "under 1e-24", "HISS": "under 1e-24", "r²SCAN": "under 1e-24"}, "in_HSE06": {"coupling_eV_per_u½Å": 0.0015, "coupling_taken_at": "Pb_Ga(-1)", "Sommerfeld_factor_at_300_K": 12.0}}, "agreement_between_methods": {"the_level_lies": {"in the gap's upper half": "HSE06, DD-r²SCAN and HISS", "outside the gap": "r²SCAN"}, "the_lower_barrier_on_the_curves_is": {"the electron's": "HSE06, DD-r²SCAN, HISS and r²SCAN"}, "the_electron's_capture_is": {"not inverted": "HSE06, DD-r²SCAN, HISS and r²SCAN"}, "the_hole's_capture_is": {"inverted": "HSE06, DD-r²SCAN, HISS and r²SCAN"}, "range_of_λ_among_the_hybrids_as_percent_of_its_mean": 16}, "atoms_in_HSE06": {"orbital_that_takes_the_carrier": "By Löwdin's projections at x = 0.5 and one k-point, which can make like atoms differ, it has 22% on Pb1 (mostly s), 18% on N4 (mostly p), 13% on N3 (mostly p), 13% on N1 (mostly p) and 13% on N2 (mostly p), and 6% on the half of the atoms that is furthest from the defect.", "bonds_and_near_distances_that_change_most_Å_from_0_to_-1": ["N4–Pb1 2.245 → 2.428", "N3–Pb1 2.227 → 2.327", "N2–Pb1 2.226 → 2.327", "N1–Pb1 2.226 → 2.323", "Ga2–N5 1.961 → 2.009", "Ga1–N3 1.926 → 1.889"], "columns": "atom | place at x = 0, in Å from the defect's middle | move to x = 1, in Å | moments at x = 0 and 1, in μB | Bader charges likewise", "nearest_atoms": ["Pb1 | 0.00 0.00 0.00 | 0.00 0.00 0.06 | 0.18 0.00 | 1.32 1.08", "N1 | 0.00 -2.10 -0.75 | 0.00 -0.06 -0.04 | 0.15 0.00 | -1.60 -1.66", "N2 | 1.82 1.04 -0.75 | 0.06 0.03 -0.04 | 0.15 0.00 | -1.60 -1.66", "N3 | -1.82 1.05 -0.75 | -0.06 0.03 -0.04 | 0.15 0.00 | -1.60 -1.66", "N4 | 0.00 0.00 2.25 | 0.00 0.00 0.24 | 0.17 0.00 | -1.61 -1.70", "Ga1 | -1.63 0.94 -2.66 | -0.01 0.00 0.00 | 0.01 0.00 | 1.69 1.69", "Ga2 | 0.00 0.00 5.17 | 0.00 0.00 -0.08 | 0.01 0.00 | 1.70 1.71", "N5 | 0.00 0.00 7.13 | 0.00 0.00 -0.03 | 0.00 0.00 | -1.69 -1.69"]}, "curves_in_HSE06": {"columns": "x | Q in u½Å | the cell's energy in eV above its own minimum, of Pb_Ga(0) | of Pb_Ga(-1). Brackets mark a point that the curve leaves out, as one charge's electrons are changing their state there or before it, and a dash one that wasn't obtained.", "points": ["-2.11 | -3.65 | 2.764 | –", "-1.55 | -2.68 | 1.392 | (2.182)", "-0.99 | -1.72 | 0.590 | (1.357)", "-0.49 | -0.85 | 0.147 | (0.836)", "0.00 | 0.00 | 0.000 | 0.415", "0.25 | 0.43 | 0.037 | 0.242", "0.50 | 0.86 | 0.143 | 0.110", "0.75 | 1.30 | 0.315 | 0.028", "1.00 | 1.73 | 0.547 | 0.000", "1.56 | 2.70 | 1.267 | 0.139", "2.17 | 3.76 | 2.322 | 0.597", "2.80 | 4.84 | 3.686 | 1.431", "3.38 | 5.84 | (5.297) | 2.700"]}, "host_crystal": {"primitive_cell_Å": ["3.1839 0.0000 0.0000", "-1.5920 2.7574 0.0000", "0.0000 0.0000 5.1846"], "supercell_matrix": [[3, -1, 1], [-2, -3, 2], [1, -2, -2]], "nearest_image_Å": 12.6, "means_over_directions_in_r²SCAN": {"optical_permittivity": 5.43, "static_permittivity": 9.95, "mean_longitudinal_optical_phonon_meV": 91}, "masses_of_one_band_and_valley_in_HSE06": {"electron": {"density_of_states": 0.2, "harmonic_mean": 0.2}, "hole": {"density_of_states": 1.4, "harmonic_mean": 0.51}}}, "notes_on_the_results": {"notes_with_values_in_HSE06_unless_they_name_another_method": ["In r²SCAN the level lies outside the gap, so one of the two charges would give up its carrier to a band."]}, "run_times": ["HSE06 relaxation and search for lower electronic states in our DFT code, 3 runs (156 atoms): 18 to 21 s each on one H200.", "HSE06 in our DFT code: both charges' relaxations, the points of both curves, and the searches for lower electronic states (156 atoms): 147 s on one H200.", "HSE06 relaxation of the perfect supercell, and band edges in the primitive cell, in our DFT code (156 atoms): 19 s on one H200.", "HSE06 electron–phonon couplings with the band edges in our DFT code (156 atoms): 100 s on one H200.", "DD-r²SCAN in our DFT code: both charges' relaxations, the points of both curves, and the searches for lower electronic states (156 atoms): 174 s on one H200.", "DD-r²SCAN relaxation of the perfect supercell, and band edges in the primitive cell, in our DFT code (156 atoms): 17 s on one H200.", "HISS in our DFT code: both charges' relaxations, the points of both curves, and the searches for lower electronic states (156 atoms): 185 s on one H200.", "HISS relaxation of the perfect supercell, and band edges in the primitive cell, in our DFT code (156 atoms): 28 s on one H200.", "r²SCAN in our DFT code: both charges' relaxations, the points of both curves, and the searches for lower electronic states (156 atoms): 449 s on 32 vCPUs (AMD EPYC).", "r²SCAN relaxation of the perfect supercell, and band edges in the primitive cell, in our DFT code (156 atoms): 12 s on one H200."]}